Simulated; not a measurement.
{"formula": "Na3MnIn3S8", "space_group": "R-3m", "property": "Bader charges", "method": {"name": "r²SCAN, with Bader's analysis of the density", "program": "our DFT code", "known_error": "In our tests on over 100 crystals, our DFT code's and VASP's mean charges of an element differed by 0.01 e in the median, and by about 0.3 e at most, in perchlorates, where our DFT code's match a calculation with all the electrons."}, "notes": ["Sites are numbered by element in the order of the structure's list, and are given only where an element's atoms differ by 0.05 e or more.", "A Bader charge is not an oxidation state: in a salt it's usually smaller, and in an alloy it also counts how the atoms share the space.", "Our own script averages the atoms' charges, and gives any maximum of the density on a bond between two like atoms of a non-metal or metalloid to those atoms.", "The remaining notes are on the crystal's structure and ground state.", "r²SCAN can choose the wrong magnetic order, or give one to a crystal that really has none."], "caution": "The crystal's structure or ground state is in some doubt; see the notes after the results.", "structure": {"cell": {"a": 7.477, "c": 20.123}, "sites": [["Na", "9d", 0.5, 0, 0.5], ["Mn", "3a", 0, 0, 0], ["In", "9e", 0.5, 0, 0], ["S", "6c", 0, 0, 0.2603], ["S", "18h", 0.1533, 0.8467, 0.0684]], "relaxed_in": "r²SCAN", "starting_structure": "a calculated one from the Alexandria database"}, "values": {"mean_charges_e": {"Na": 0.86, "Mn": 1.39, "In": 1.46, "S": -1.05}, "charges_of_unlike_sites_e": {"S1": -1.14, "S2": -1.01}, "mean_basin_volumes_Å3": {"Na": 9.4, "Mn": 9.6, "In": 15.0, "S": 29.7}}, "ground_state": {"method": "r²SCAN", "program": "our DFT code", "energy_above_hull_meV_per_atom": 35, "magnetic_order": "antiferromagnetic"}, "notes_on_the_results": {"notes": ["The remaining notes are on the crystal's structure and ground state.", "Without a U, the gap in r²SCAN of a compound with moments on an open d shell can be several times too narrow."]}, "run_times": {"this_property": ["Our DFT code, r²SCAN single point with Bader charges (30 atoms, 64 k-points, spin-polarised): 55 s on 16 vCPUs (Intel Xeon)."]}}